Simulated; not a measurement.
{"formula": "PON", "space_group": "P1", "property": "refractive index and optical absorption", "method": {"name": "r²SCAN by independent particles, moved to HSE06's gap, without excitons, local fields, phonons or spin–orbit coupling", "program": "dft", "known_error": "In our tests on 54 crystals with direct gaps over 1.2 eV, it missed the refractive index measured below the gap by 3% on average, while Abbe numbers were about a quarter too high, and absorption near the edge was often only half the measured."}, "notes": ["The onsets share the error of HSE06's gap. In our tests on 19 crystals other than halides to which it gave over 6 eV, HSE06 missed the measured gap, mostly an edge of absorption, by 0.65 eV on average, and was usually too narrow.", "The remaining notes are on the crystal's structure and ground state.", "The gap in r²SCAN is typically 20 to 30% too narrow, by our tests."], "structure": {"cell": {"a": 4.495, "b": 7.016, "c": 9.491, "alpha": 90.87, "beta": 90.08, "gamma": 90.71}, "sites": [["P", "1a", 0, 0, 0], ["P", "1a", 0.0004, 0.2319, 0.2518], ["P", "1a", 0.0097, 0.2292, 0.7524], ["P", "1a", 0.0294, 0.9936, 0.4983], ["P", "1a", 0.4968, 0.737, 0.5064], ["P", "1a", 0.5001, 0.7232, 0.9985], ["P", "1a", 0.5014, 0.5092, 0.2514], ["P", "1a", 0.5085, 0.5038, 0.7441], ["O", "1a", 0.2502, 0.3684, 0.1871], ["O", "1a", 0.2499, 0.863, 0.0583], ["O", "1a", 0.2562, 0.3567, 0.6831], ["O", "1a", 0.7488, 0.8628, 0.9348], ["O", "1a", 0.751, 0.3584, 0.8071], ["O", "1a", 0.7498, 0.3699, 0.3104], ["O", "1a", 0.7579, 0.8719, 0.4406], ["O", "1a", 0.8681, 0.1217, 0.6227], ["N", "1a", 0.1397, 0.11, 0.872], ["N", "1a", 0.1406, 0.1293, 0.38], ["N", "1a", 0.2649, 0.8761, 0.5781], ["N", "1a", 0.3602, 0.6068, 0.8724], ["N", "1a", 0.3623, 0.6219, 0.3759], ["N", "1a", 0.6435, 0.6173, 0.1238], ["N", "1a", 0.6573, 0.607, 0.6198], ["N", "1a", 0.8628, 0.1131, 0.1256]], "relaxed_in": "r²SCAN", "starting_structure": "a calculated one from the Alexandria database"}, "values": {"refractive_index_at_long_wavelengths": 1.73, "electronic_permittivity": 3.0, "refractive_index_at_589_nm": 1.75, "refractive_index_at_589_nm_by_polarisation": {"at 39° from a": 1.71, "at 39° from b": 1.74, "at 9° from c": 1.81}, "birefringence_at_long_wavelengths": 0.094, "birefringence_at_589_nm": 0.102, "abbe_number": 58, "onset_of_direct_absorption_at_1_per_μm_eV": 6.9, "onset_above_band_gap_eV": 0.23, "onset_of_direct_absorption_at_10_per_μm_eV": 7.43, "direct_absorption_at_589_nm_per_μm": 0, "efficiency_of_an_ideal_solar_cell_0.5_μm_thick_by_direct_absorption_percent": 0.0}, "ground_state": {"method": "r²SCAN", "program": "dft", "energy_above_hull_meV_per_atom": 17, "magnetic_order": "none"}, "notes_on_the_results": {"notes": ["Every transition is moved up by 0.92 eV, which makes the least direct gap 6.67 eV, as in HSE06. That is also its band gap.", "The transition across r²SCAN's least direct gap, at Γ, is weak: its Kane energy 2|p|²/m is 0.29 eV, as a mean over polarisations. That is summed over the 2 transitions within about 0.03 eV of the lowest. The first transition at that point whose mean Kane energy is 1 eV or more lies 0.92 eV higher.", "Some polarisation reaches 1 per μm at 6.74 eV, and at 7.30 eV all of them do, a spread of 0.56 eV. The first polarisation lies at 12° from c and the last at 42° from b, 84° apart.", "Up to 14 eV, the mean ε₂, smoothed by 0.1 eV, has peaks of 3.8 at 9.5 eV and 3.1 at 11.4 eV.", "The remaining notes are on the crystal's structure and ground state.", "The crystal lies 17 meV per atom above another structure of this formula, one from the Materials Project in space group I2_12_12_1."]}, "run_times": {"this_property": ["HSE06 single point with band energies (24 atoms, 20 k-points, bands at 6 k-points): 21 s on 16 vCPUs (AMD EPYC).", "r²SCAN single point with independent-particle optics (24 atoms, 60 k-points, 30-point k-mesh for the optics, 136 bands, k·p interpolation between the k-points): 32 s on 16 vCPUs (AMD EPYC).", "r²SCAN single point with independent-particle optics (24 atoms, 60 k-points, 1 k-point for the optics, 47 empty bands): 20 s on 16 vCPUs (AMD EPYC).", "Together these used 19 vCPU-minutes."]}}